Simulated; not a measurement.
{"formula": "Cs2PdSe8", "space_group": "I4_1/acd", "property": "relaxed structure and ground state", "method": {"name": "optB86b-vdW", "program": "VASP 6.6.1", "in_general": "The crystal is relaxed with density functional theory in VASP, a plane-wave PAW code, using optB86b-vdW, a nonlocal van der Waals functional, with spin. DFT starts from a learned potential's guess (PET-MAD or PET-OMat) where that lies near the starting structure, and from the starting structure too where the guess goes far. A few collinear magnetic orders are tried wherever a moment survives, and the relaxation keeps the starting symmetry unless such an order lowers it. All this is at 0 K, for perfectly ordered crystals, without zero-point energy, spin–orbit coupling or a Hubbard U. VASP gives the energies, forces and stresses, and our own optimiser moves the atoms and the cell, with the stress corrected for the finite cutoff."}, "values": {"volume_Å3_per_atom": 32.65, "density_g_per_cm3": 4.64, "formation_energy_eV_per_atom": -0.497, "band_gap_eV": 1.07, "least_direct_gap_eV": 1.07, "magnetic_order": "none"}, "structure": {"origin_choice": 2, "cell": {"a": 14.971, "c": 12.82}, "sites": [["Cs", "16f", 0.1128, 0.3628, 0.125], ["Pd", "8a", 0, 0.25, 0.375], ["Se", "32g", 0.0334, 0.0896, 0.886], ["Se", "32g", 0.0955, 0.0028, 0.3445]], "relaxed_in": "optB86b-vdW", "starting_structure": "a calculated one from the Materials Project", "before_relaxation": {"space_group": "I4_1/acd", "origin_choice": 2, "cell": {"a": 15.221, "c": 13.165}, "sites": [["Cs", "16f", 0.1156, 0.3656, 0.125], ["Pd", "8a", 0, 0.25, 0.375], ["Se", "32g", 0.0289, 0.0917, 0.8841], ["Se", "32g", 0.0928, 0.0047, 0.3404]]}}, "notes_on_the_results": {"notes": ["Relaxed Cs₂PdSe₈: space group I4_1/acd, 44 atoms in the primitive cell, 32.65 Å³ per atom, 4.64 g/cm³", "Neighbours: Cs has 10 Se at 3.60 to 4.13 Å and 2 Pd at 4.00 Å [2 more Se at 4.66 Å]. Pd has 4 Se at 2.46 Å [PdSe₄ square]. Se1 has 1 Se at 2.39 Å, 1 Pd at 2.46 Å (Se–Se–Pd 111°) and 3 Cs (1 at 3.60, 1 at 3.62 and 1 at 3.83 Å). Se2 has 2 Se at 2.39 and 2.43 Å (104° apart) and 2 Cs at 3.78 and 4.13 Å.", "Formation energy: −0.497 eV per atom, from bcc Cs (space group Im-3m), fcc Pd (space group Fm-3m, ferromagnetic in optB86b-vdW, unlike the real metal) and trigonal Se (space group P3_121).", "Magnetism: no moments survive from a start with parallel spins.", "Band gap (optB86b-vdW): 1.07 eV, direct, at a point near k = (1, 0, 0.07). Here k is in the reciprocal axes of the conventional cell."]}, "run_times": {"this_calculation": ["The learned potential PET-MAD, first guess at the structure, which DFT may not use (44 atoms): 11 s on 4 vCPUs (Intel Xeon).", "VASP, optB86b-vdW single point, 2 runs (44 atoms): 4.3 min (4 k-points, spin-polarised, light settings) and 7.8 min (3×3×3 k-mesh) on 32 vCPUs.", "The learned potential PET-OMat, finite-difference Hessian to precondition DFT's relaxation (44 atoms): 10 s on 4 vCPUs (AMD EPYC).", "VASP, optB86b-vdW relaxation (44 atoms, 4 k-points, 6 steps): 18 min on 32 vCPUs (AMD EPYC).", "VASP, optB86b-vdW single point with band energies (44 atoms, 2×2×2 k-mesh, bands at 51 k-points): 28 min on 32 vCPUs (Intel Xeon).", "Together these used 31 vCPU-hours."]}}